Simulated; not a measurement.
{"formula": "K2GeSe4", "space_group": "P2_1/c", "property": "electric field gradients and quadrupole couplings", "method": {"name": "r²SCAN+rVV10", "program": "dft", "known_error": "In our tests on 74 crystals, 83 quadrupole couplings of various elements lay typically 10% from the measured ones, and within 25% four times in five, though small ones can be far off."}, "notes": ["The gradients are for atoms at rest. Vzz is the tensor's principal value of largest size. A coupling is the size of eQVzz/h, for the isotope's tabulated quadrupole moment Q (Stone, IAEA, INDC(NDS)-0833, 2021). A site's number counts its element's sites in the structure's order.", "The remaining notes are on the crystal's structure and ground state.", "The gap in r²SCAN+rVV10 is typically 20 to 30% too narrow, by our tests."], "caution": "Some of these results are doubtful; see the notes after them.", "structure": {"cell": {"a": 11.92, "b": 8.136, "c": 8.894, "beta": 105.4}, "sites": [["K", "4e", 0.0482, 0.0709, 0.2253], ["K", "4e", 0.3488, 0.0858, 0.6864], ["Ge", "4e", 0.2566, 0.6308, 0.542], ["Se", "4e", 0.1234, 0.6687, 0.0383], ["Se", "4e", 0.1999, 0.1309, 0.9548], ["Se", "4e", 0.3584, 0.5414, 0.8032], ["Se", "4e", 0.4235, 0.7209, 0.4523]], "relaxed_in": "r²SCAN+rVV10", "starting_structure": "a calculated one from the Materials Project"}, "values": {"sites": {"K1": {"Vzz_1e21_V_per_m2": 0.96, "asymmetry": 0.9, "Vzz_axis": "at 88° to its shortest bond (to Se)", "isotope": "39K", "quadrupole_coupling_size_MHz": 1.39, "highest_NQR_line_MHz": 0.786}, "K2": {"Vzz_1e21_V_per_m2": 1.05, "asymmetry": 0.66, "Vzz_axis": "at 88° to its shortest bond (to Se)", "isotope": "39K", "quadrupole_coupling_size_MHz": 1.53, "highest_NQR_line_MHz": 0.817}, "Ge": {"Vzz_1e21_V_per_m2": -8.75, "asymmetry": 0.65, "isotope": "73Ge", "quadrupole_coupling_size_MHz": 41.5, "highest_NQR_line_MHz": 6.67}, "Se1": {"Vzz_1e21_V_per_m2": 41.4, "asymmetry": 0.02}, "Se2": {"Vzz_1e21_V_per_m2": 37.0, "asymmetry": 0.13}, "Se3": {"Vzz_1e21_V_per_m2": 51.2, "asymmetry": 0.84}, "Se4": {"Vzz_1e21_V_per_m2": -46.6, "asymmetry": 0.93}}}, "ground_state": {"method": "r²SCAN+rVV10", "program": "dft", "energy_above_hull_meV_per_atom": 0, "magnetic_order": "none"}, "notes_on_the_results": {"notes": ["Where the asymmetry is near 1, Vzz's sign and axis say little.", "The remaining notes are on the crystal's structure and ground state.", "Learned potentials relaxed some other structures of this formula and put them higher, and DFT didn't calculate them, so one may still be lower."]}, "run_times": {"this_property": ["r²SCAN+rVV10 single point with electric field gradients (28 atoms, 54 k-points): 34 s on 16 vCPUs (AMD EPYC)."]}}